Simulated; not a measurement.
{"formula": "Mg3PdAu", "space_group": "Cmcm", "property": "Bader charges", "method": {"name": "r²SCAN, with Bader's analysis of the density", "program": "our DFT code", "known_error": "In our tests on over 100 crystals, our DFT code's and VASP's mean charges of an element differed by 0.01 e in the median, and by about 0.3 e at most, in perchlorates, where our DFT code's match a calculation with all the electrons."}, "notes": ["Sites are numbered by element in the order of the structure's list, and are given only where an element's atoms differ by 0.05 e or more.", "A Bader charge is not an oxidation state: in a salt it's usually smaller, and in an alloy it also counts how the atoms share the space.", "Our own script averages the atoms' charges, and gives any maximum of the density on a bond between two like atoms of a non-metal or metalloid to those atoms.", "Electrons between the atoms, as in an electride, count as an atom's unless the density has a maximum there.", "The values leave out spin–orbit coupling."], "values": {"mean_charges_e": {"Mg": 1.52, "Pd": -2.14, "Au": -2.43}, "charges_of_unlike_sites_e": {"Mg1": 1.49, "Mg2": 1.6, "Mg3": 1.48}, "mean_basin_volumes_Å3": {"Mg": 6.5, "Pd": 32.4, "Au": 35.4}}, "structure": {"cell": {"a": 4.7, "b": 15.806, "c": 4.699}, "sites": [["Mg", "4c", 0, 0.0604, 0.25], ["Mg", "4c", 0, 0.2494, 0.25], ["Mg", "4c", 0, 0.4375, 0.25], ["Pd", "4c", 0, 0.8505, 0.25], ["Au", "4c", 0, 0.6523, 0.25]], "relaxed_in": "r²SCAN", "starting_structure": "a calculated one from the Alexandria database"}, "ground_state": {"method": "r²SCAN", "program": "our DFT code", "energy_above_hull_meV_per_atom": 37, "magnetic_order": "none"}, "run_times": {"this_property": ["Our DFT code, r²SCAN single point with Bader charges (10 atoms, 512 k-points): 32 s on 4 vCPUs (AMD EPYC)."]}}